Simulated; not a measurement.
{"series": "Loss of X from In(OiPr)2X as a radical, in the gas", "what_changes": "the ligand X", "about": "These values are gathered from the members' own records, and the series may have further members that aren't given here. A pair of members is compared in the methods that have both. The methods disagree on it if two put it in opposite orders, each by more than any stated margin, and it's otherwise too close to tell if one is within that margin. Signs are counted likewise. A percentage is null where the mean size is within the margin. Agreement between methods doesn't show that they're right.", "quantities": [{"quantity": "the reaction's enthalpy at 298 K, in kJ/mol", "methods_and_checks": ["Single points, in Gaussian bases, on PBE0-D3(BJ) structures, with shared vibrational and spin–orbit terms. CCSD(T) is in a triple-zeta basis, with MP2's correction to quadruple zeta. A member may never have been made. The check that follows covers only the members that are marked as within it. On 36 measured main-group bond enthalpies (nearly all to H, halogens or alkyls, and none of them to Ga or In), ωB97M-V is off by a mean of 10 kJ/mol (3.1%), and passes the marks that were set beforehand."], "members": [{"member": "InCl(OiPr)2 (X = Cl)", "ωB97M-V": 378.0, "PBE0-D3(BJ)": 364.3, "r²SCAN-D4": 361.2, "ωB97M(2)": 375.8, "CCSD(T)": 370.8}, {"member": "In(NMe2)(OiPr)2 (X = NMe2, dimethylamido)", "ωB97M-V": 226.7, "PBE0-D3(BJ)": 205.0, "r²SCAN-D4": 187.8, "ωB97M(2)": 233.6, "CCSD(T)": 234.2}, {"member": "In(OiPr)3 (X = OiPr, isopropoxo)", "ωB97M-V": 305.3, "PBE0-D3(BJ)": 280.5, "r²SCAN-D4": 275.1, "ωB97M(2)": 313.7, "CCSD(T)": 316.3}], "agreement": {"margin": 4.0, "all methods": {"on_each_member's_sign": {"agree": 3, "disagree": 0}, "on_each_pair's_order": {"agree": 3, "disagree": 0}}, "PBE0-D3(BJ) against ωB97M-V": {"on_each_member's_sign": {"agree": 3, "disagree": 0}, "on_each_pair's_order": {"agree": 3, "disagree": 0}, "mean_difference": -20.1, "mean_absolute_difference_as_percent_of_the_mean_size": 6.6, "mean_absolute_difference_in_changes_between_members_as_percent_of_their_mean_size": 7.3}, "r²SCAN-D4 against ωB97M-V": {"on_each_member's_sign": {"agree": 3, "disagree": 0}, "on_each_pair's_order": {"agree": 3, "disagree": 0}, "mean_difference": -28.6, "mean_absolute_difference_as_percent_of_the_mean_size": 9.4, "mean_absolute_difference_in_changes_between_members_as_percent_of_their_mean_size": 14.6}, "ωB97M(2) against ωB97M-V": {"on_each_member's_sign": {"agree": 3, "disagree": 0}, "on_each_pair's_order": {"agree": 3, "disagree": 0}, "mean_difference": 4.37, "mean_absolute_difference_as_percent_of_the_mean_size": 1.9, "mean_absolute_difference_in_changes_between_members_as_percent_of_their_mean_size": 7.0}, "CCSD(T) against ωB97M-V": {"on_each_member's_sign": {"agree": 3, "disagree": 0}, "on_each_pair's_order": {"agree": 3, "disagree": 0}, "mean_difference": 3.77, "mean_absolute_difference_as_percent_of_the_mean_size": 2.8, "mean_absolute_difference_in_changes_between_members_as_percent_of_their_mean_size": 12.0}}}, {"quantity": "the length of the bond that breaks, in Å", "methods_and_checks": ["Relaxed in PBE0-D3(BJ), in the DFT code. On 33 measured gas-phase bond lengths, PBE0-D3(BJ) is off by a mean of 0.009 Å (0.5%), and passes the marks that were set beforehand."], "members": [{"member": "InCl(OiPr)2 (X = Cl)", "PBE0-D3(BJ)": 2.318}, {"member": "In(NMe2)(OiPr)2 (X = NMe2, dimethylamido)", "PBE0-D3(BJ)": 2.001}, {"member": "In(OiPr)3 (X = OiPr, isopropoxo)", "PBE0-D3(BJ)": 1.983}]}]}